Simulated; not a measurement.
{"formula": "RbNaSnF6", "space_group": "Pbcn", "property": "effective masses", "method": {"name": "r²SCAN without spin–orbit coupling or phonons, as the bare bands' conductivity masses, averaged over each edge's carriers at 300 K", "program": "The DFT code and BoltzTraP2 26.3.1", "known_error": "We have no test on bands as narrow as its holes', whose masses depend strongly on the functional, and whose real carriers often hop as small polarons, while in our tests the electrons' masses of 12 semiconductors were 8% off HSE06's."}, "notes": ["A carrier's mass is the harmonic mean over directions.", "The distance to the next band is the least at one k-point, among the states within 0.1 eV of the edge.", "A density-of-states mass gives the effective density of states at 300 K, and can lie under the conductivity mass where a band isn't parabolic.", "Values are capped at 50 mₑ. A heavier mass is only rough, and the interpolation's noise can make it far too light.", "The remaining notes are on the crystal's structure and ground state.", "The gap of a halide in r²SCAN is typically 25 to 35% too narrow, by our tests."], "caution": "Some of these results are doubtful; see the notes after them.", "values": {"electron_mass_mₑ": 0.69, "electron_masses_by_direction_mₑ": {"along b": 0.68, "along a": 0.7, "along c": 0.7}, "electron_density_of_states_mass_mₑ": 0.68, "effective_density_of_conduction_states_at_300_K_per_cm3": 1.4e+19, "conduction_bottom_at": "Γ", "distance_to_the_next_conduction_band_eV": 0.5, "hole_mass_mₑ": 41, "hole_masses_by_direction_mₑ": {"along c": 21, "along a": 41, "along b": "over 50"}, "hole_density_of_states_mass_mₑ": 18, "effective_density_of_valence_states_at_300_K_per_cm3": 1.9e+21, "valence_top_at": "Γ", "distance_to_the_next_valence_band_eV": 0.0}, "structure": {"cell": {"a": 8.118, "b": 13.113, "c": 10.872}, "sites": [["Rb", "4c", 0, 0.069, 0.25], ["Rb", "4c", 0, 0.6297, 0.25], ["Na", "8d", 0.2455, 0.358, 0.0755], ["Sn", "8d", 0.2508, 0.3632, 0.4276], ["F", "8d", 0.0195, 0.3837, 0.4751], ["F", "8d", 0.0177, 0.1621, 0.8821], ["F", "8d", 0.1852, 0.0002, 0.4833], ["F", "8d", 0.2073, 0.2204, 0.3782], ["F", "8d", 0.2088, 0.424, 0.2639], ["F", "8d", 0.2122, 0.1868, 0.0982]], "relaxed_in": "r²SCAN", "starting_structure": "a measured one from the Crystallography Open Database"}, "ground_state": {"method": "r²SCAN", "program": "dft", "energy_above_hull_meV_per_atom": 1, "magnetic_order": "none"}, "notes_on_the_results": {"notes": ["Holes, whose edge lies at Γ: 21.3 mₑ along c, 41.2 along a and 410 along b, with a harmonic mean of 40.7. Their density-of-states mass, with all bands and valleys, is 17.8 mₑ. At the edge's own wavevector, the next band lies 0.02 eV lower. Among the states within 0.1 eV of the edge, that vertical distance falls to zero.", "A check of the slopes at some points suggests that the interpolation makes the holes about 8% too heavy."]}, "run_times": {"this_property": ["r²SCAN single point with band energies, 8 runs (72 atoms, 12 k-points): from 52 s (bands at 16 k-points) to 4.3 min (bands at 160 k-points) on 16 vCPUs, summing to 19 min.", "BoltzTraP2, band interpolation and Boltzmann transport (72 atoms, 41 bands, 226 irreducible k-points): 17 s on 4 vCPUs (AMD EPYC).", "Together these used 5.1 vCPU-hours."]}}